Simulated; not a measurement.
{"formula": "Sc3Zr3FeSb2", "space_group": "P-62m", "property": "Bader charges", "method": {"name": "r²SCAN, with Bader's analysis of the density", "program": "our DFT code", "known_error": "In our tests on over 100 crystals, our DFT code's and VASP's mean charges of an element differed by 0.01 e in the median, and by about 0.3 e at most, in perchlorates, where our DFT code's match a calculation with all the electrons."}, "notes": ["A Bader charge is not an oxidation state: in a salt it's usually smaller, and in an alloy it also counts how the atoms share the space.", "Our own script averages the atoms' charges, and gives any maximum of the density on a bond between two like atoms of a non-metal or metalloid to those atoms.", "Electrons between the atoms, as in an electride, count as an atom's unless the density has a maximum there.", "The values leave out spin–orbit coupling.", "The remaining notes are on the crystal's structure and ground state.", "r²SCAN puts the magnetic metals Cr, Fe and Co too low in energy beside many of their compounds, so one that has been made can seem unstable, most of all where that element is among its competing phases.", "r²SCAN can give a metal moments that are too large, or that the real one lacks, and can choose the wrong order."], "structure": {"cell": {"a": 7.676, "c": 3.788}, "sites": [["Sc", "3f", 0.2422, 0, 0], ["Zr", "3g", 0.6054, 0, 0.5], ["Fe", "1b", 0, 0, 0.5], ["Sb", "2c", "1/3", "2/3", 0]], "relaxed_in": "r²SCAN", "starting_structure": "a calculated one from the Open Quantum Materials Database"}, "values": {"mean_charges_e": {"Sc": 1.3, "Zr": 0.83, "Fe": -2.42, "Sb": -1.99}, "mean_basin_volumes_Å3": {"Sc": 12.6, "Zr": 20.4, "Fe": 27.9, "Sb": 33.3}}, "ground_state": {"method": "r²SCAN", "program": "our DFT code", "energy_above_hull_meV_per_atom": 73, "magnetic_order": "ferromagnetic"}, "run_times": {"this_property": ["Our DFT code, r²SCAN single point with Bader charges (9 atoms, 637 k-points, spin-polarised): 4.7 min on 4 vCPUs (Intel Xeon)."]}}